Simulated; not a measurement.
{"formula": "Cr3Si", "space_group": "Pm-3n", "property": "relaxed structure and ground state", "method": {"name": "vdW-DF-cx", "program": "VASP 6.6.1", "in_general": "The crystal is relaxed with density functional theory in VASP, a plane-wave PAW code, using vdW-DF-cx, a nonlocal van der Waals functional, with spin. DFT starts from a learned potential's guess (PET-MAD or PET-OMat) where that lies near the starting structure, and from the starting structure too where the guess goes far. A few collinear magnetic orders are tried wherever a moment survives, and the relaxation keeps the starting symmetry unless such an order lowers it. All this is at 0 K, for perfectly ordered crystals, without zero-point energy, spin–orbit coupling or a Hubbard U. VASP gives the energies, forces and stresses, and our own optimiser moves the atoms and the cell, with the stress corrected for the finite cutoff."}, "values": {"volume_Å3_per_atom": 11.2, "density_g_per_cm3": 6.82, "formation_energy_eV_per_atom": -0.366, "band_gap_eV": 0.0, "magnetic_order": "none"}, "structure": {"cell": {"a": 4.475}, "sites": [["Cr", "6c", 0.25, 0, 0.5], ["Si", "2a", 0, 0, 0]], "relaxed_in": "vdW-DF-cx", "starting_structure": "a measured one from the Crystallography Open Database", "before_relaxation": {"space_group": "Pm-3n", "cell": {"a": 4.555}, "sites": [["Cr", "6c", 0.25, 0, 0.5], ["Si", "2a", 0, 0, 0]]}}, "measured": ["Measured at an unlisted temperature: a = 4.555 Å (Arkiv foer Kemi, Mineralogi och Geologi, A 11, 1, 1933; COD 1010032). Cells that old were often given in kX units, and so may be 0.2% too short. The relaxed volume is 5.2% smaller."], "notes_on_the_results": {"notes": ["Relaxed Cr₃Si: space group Pm-3n, 8 atoms in the primitive cell, 11.20 Å³ per atom, 6.82 g/cm³", "Neighbours: Cr has 10 Cr (2 at 2.24 and 8 at 2.74 Å) and 4 Si at 2.50 Å. Si has 12 Cr at 2.50 Å [icosahedron]. The shortest Si–Si distance is 3.88 Å.", "Formation energy: −0.366 eV per atom, from antiferromagnetic bcc Cr (space group Im-3m) and Si (space group Fd-3m).", "Magnetism: no moments. No lower state came from starting with parallel or opposed spins.", "Band gap (vdW-DF-cx): none, so it is a metal. The density of states at the Fermi level, averaged over about 0.1 eV, is 0.67 per eV per atom."]}, "run_times": {"this_calculation": ["VASP, vdW-DF-cx single point, 10 runs (8 atoms): from 30 s (256 k-points, light settings) to 2.2 min (256 k-points, spin-polarised, light settings) on 16 vCPUs, summing to 12 min.", "VASP, vdW-DF-cx single point, 7 runs (16 atoms, 128 k-points, spin-polarised, light settings): 2.3 to 7.1 min each on 32 vCPUs, summing to 24 min.", "The learned potential PET-OMat, finite-difference Hessian to precondition DFT's relaxation (8 atoms): 7 s on 4 vCPUs (AMD EPYC).", "VASP, vdW-DF-cx relaxation (8 atoms, 256 k-points, 2 steps): 59 s on 16 vCPUs (Intel Xeon).", "VASP, vdW-DF-cx single point with band energies (8 atoms, 500 k-points, bands at 68 k-points): 74 s on 16 vCPUs (Intel Xeon).", "Together these used 17 vCPU-hours."]}}